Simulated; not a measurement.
{"formula": "In3AsS3", "space_group": "Cm", "property": "effective masses", "method": {"name": "r²SCAN+rVV10 without spin–orbit coupling or phonons, as the bare bands' conductivity masses, averaged over each edge's carriers at 300 K", "program": "The DFT code and BoltzTraP2 26.3.1"}, "notes": ["A carrier's mass is the harmonic mean over directions.", "The distance to the next band is the least at one k-point, among the states within 0.1 eV of the edge.", "Coordinates of k are in the reciprocal axes of the conventional cell."], "caution": "Some of these results are doubtful; see the notes after them.", "values": {"electron_mass_mₑ": 0.15, "electron_masses_by_direction_mₑ": {"along b": 0.12, "at 2° from the normal to the ab plane": 0.15, "at 2° from a": 0.21}, "electron_density_of_states_mass_mₑ": 0.15, "effective_density_of_conduction_states_at_300_K_per_cm3": 1.4e+18, "conduction_bottom_at": "Γ", "distance_to_the_next_conduction_band_eV": 1.01, "hole_mass_mₑ": 0.8, "hole_masses_by_direction_mₑ": {"along b": 0.3, "at 11° from a": 3.2, "at 11° from the normal to the ab plane": 9.4}, "hole_density_of_states_mass_mₑ": 2.4, "effective_density_of_valence_states_at_300_K_per_cm3": 9.5e+19, "valence_top_at": "zone-boundary point k = (1, 0, 0)", "distance_to_the_next_valence_band_eV": 0.64}, "structure": {"cell": {"a": 13.635, "b": 4.058, "c": 7.06, "beta": 101.59}, "sites": [["In", "2a", 0, 0, 0], ["In", "2a", 0.2192, 0, 0.7627], ["In", "2a", 0.4801, 0, 0.4857], ["As", "2a", 0.4142, 0, 0.8036], ["S", "2a", 0.1797, 0, 0.0798], ["S", "2a", 0.6669, 0, 0.5459], ["S", "2a", 0.917, 0, 0.2902]], "relaxed_in": "r²SCAN+rVV10", "starting_structure": "a calculated one, made by putting other elements into a structure from the Materials Project or the Crystallography Open Database and relaxing it with the learned potential PET-OMat"}, "ground_state": {"method": "r²SCAN+rVV10", "program": "dft", "energy_above_hull_meV_per_atom": 73, "magnetic_order": "none"}, "notes_on_the_results": {"notes": ["The gap of these bands, 0.74 eV, is well under HSE06's with spin–orbit coupling, 1.25, so a light band's mass is probably too light.", "The remaining notes are on the crystal's structure and ground state.", "At its size, the gap in r²SCAN+rVV10 is typically 20 to 40% too narrow, by our tests, and can be under half the real one."], "on_the_method": {"known_error": "These bands' gap is far from HSE06's, which our tests don't cover, and a light band's mass can then be off by a factor of two or more."}}, "run_times": {"this_property": ["r²SCAN+rVV10 single point with band energies, 5 runs (7 atoms, 128 k-points): from 9 s (bands at 80 k-points) to 12 s (bands at 320 k-points) on 16 vCPUs (AMD EPYC), summing to 57 s.", "r²SCAN+rVV10 single point with band energies, 2 runs (7 atoms, 128 k-points): 10 s (bands at 1 k-point) and 23 s (bands at 62 k-points) on 4 vCPUs (AMD EPYC).", "BoltzTraP2, band interpolation and Boltzmann transport (7 atoms, 2 bands, 547 irreducible k-points): 21 s on 4 vCPUs (AMD EPYC).", "Together these used 19 vCPU-minutes."]}}